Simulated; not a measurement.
{"formula": "SrPdSb", "space_group": "P-6m2", "property": "Bader charges", "method": {"name": "r²SCAN+rVV10, with Bader's analysis of the density", "program": "our DFT code", "known_error": "In our tests on over 100 crystals, our DFT code's and VASP's mean charges of an element differed by 0.01 e in the median, and by about 0.3 e at most, in perchlorates, where our DFT code's match a calculation with all the electrons."}, "notes": ["A Bader charge is not an oxidation state: in a salt it's usually smaller, and in an alloy it also counts how the atoms share the space.", "Our own script averages the atoms' charges, and gives any maximum of the density on a bond between two like atoms of a non-metal or metalloid to those atoms.", "Electrons between the atoms, as in an electride, count as an atom's unless the density has a maximum there.", "The values leave out spin–orbit coupling."], "values": {"mean_charges_e": {"Sr": 1.44, "Pd": -0.82, "Sb": -0.62}, "mean_basin_volumes_Å3": {"Sr": 19.7, "Pd": 27.4, "Sb": 33.2}}, "structure": {"cell": {"a": 4.535, "c": 4.508}, "sites": [["Sr", "1a", 0, 0, 0], ["Pd", "1d", "1/3", "2/3", 0.5], ["Sb", "1f", "2/3", "1/3", 0.5]], "relaxed_in": "r²SCAN+rVV10", "starting_structure": "a calculated one, made by putting other elements into a structure from the Materials Project or the Crystallography Open Database and relaxing it with the learned potential PET-OMat"}, "ground_state": {"method": "r²SCAN+rVV10", "program": "our DFT code", "energy_above_hull_meV_per_atom": 0, "magnetic_order": "none"}, "run_times": {"this_property": ["Our DFT code, r²SCAN+rVV10 single point with Bader charges (3 atoms, 15×15×15 k-mesh): 21 s on 4 vCPUs (AMD EPYC)."]}}